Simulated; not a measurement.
{"formula": "CaMgBi3", "space_group": "Pbcm", "property": "relaxed structure and formation energy", "method": {"name": "r²SCAN+rVV10", "program": "our DFT code"}, "notes": ["A learned potential took the relaxation's first steps, and DFT finished it. No distortion of lower symmetry was looked for, except any that an order of spins or orbitals brings, so the crystal may be unstable against one.", "The values with spin–orbit coupling rest on a further run, with no atom moved. All the others leave it out. In our tests on six compounds, our DFT code and VASP differed by 0.01 eV per atom on average in the coupling's effect on the formation energy.", "The hull is built from a list of measured and predicted phases of these elements, in the same method. Most of those were relaxed by a learned potential and then loosely by DFT, which in a few left the potential's cell as it was.", "Without spin–orbit coupling, which lowers free atoms of Tl, Pb, Bi and Po, the cohesive energy is too high.", "The states at the Fermi level are averaged over about 0.1 eV.", "A label such as Bi1 counts that element's sites, in the structure's order.", "The formation energy is relative to fcc Ca, hcp Mg and rhombohedral Bi.", "Our list of phases has no other structure of this formula, so none was compared."], "values": {"formation_energy_eV_per_atom": -0.432, "energy_above_hull_meV_per_atom": 109, "cohesive_energy_eV_per_atom": 2.77, "band_gap_eV": 0.0, "states_at_fermi_level_per_eV_per_atom": 0.48, "unenhanced_sommerfeld_coefficient_mJ_per_K2_per_mol_of_atoms": 1.13, "density_g_per_cm3": 7.87, "volume_Å3_per_atom": 29.19, "magnetic_order": "none", "formation_energy_with_spin_orbit_eV_per_atom": -0.421, "band_gap_with_spin_orbit_eV": 0.0, "states_at_fermi_level_with_spin_orbit_per_eV_per_atom": 0.5, "dimensions_of_bonding": 3, "is_polar": false, "nearest_neighbours_Å": {"Mg–Bi": 2.98, "Bi–Bi": 3.14, "Ca–Bi": 3.24}, "neighbours": {"Ca": "9 Bi at 3.24 to 3.50 Å and 2 Mg at 3.67 Å", "Mg": "6 Bi (2 at 2.98, 2 at 3.12 and 2 at 3.29 Å), 2 Mg at 3.26 Å and 2 Ca at 3.67 Å", "Bi1": "4 Bi (2 at 3.22 and 2 at 3.26 Å) and 4 Ca (2 at 3.42 and 2 at 3.49 Å)", "Bi2": "2 Mg at 2.98 Å, 1 Bi at 3.14 Å and 4 Ca (1 at 3.24, 2 at 3.39 and 1 at 3.44 Å)", "Bi3": "4 Mg (2 at 3.12 and 2 at 3.29 Å), 3 Bi (1 at 3.14 and 2 at 3.36 Å) and 1 Ca at 3.50 Å"}, "lowest_mixture_of_other_formulas": [{"formula": "CaMg2Bi2", "space_group": "P-3m1", "share_of_atoms": 0.5, "formation_energy_eV_per_atom": -0.698, "structure_is_from": "the Materials Project"}, {"formula": "CaBi2", "space_group": "Cmcm", "share_of_atoms": 0.3, "formation_energy_eV_per_atom": -0.641, "structure_is_from": "the Materials Project"}, {"formula": "Bi", "share_of_atoms": 0.2}], "energy_above_that_mixture_meV_per_atom": 109}, "structure": {"cell": {"a": 13.928, "b": 6.427, "c": 6.521}, "sites": [["Ca", "4d", 0.1853, 0.0153, 0.25], ["Mg", "4c", 0.613, 0.25, 0], ["Bi", "4c", 0.992, 0.25, 0], ["Bi", "4d", 0.2504, 0.4985, 0.25], ["Bi", "4d", 0.424, 0.1876, 0.25]], "relaxed_in": "r²SCAN+rVV10", "before_relaxation": {"source": "a calculated one from the Alexandria database", "space_group": "Pbcm", "cell": {"a": 13.846, "b": 6.468, "c": 6.72}, "sites": [["Ca", "4d", 0.1859, 0.0152, 0.25], ["Mg", "4c", 0.6146, 0.25, 0], ["Bi", "4c", 0.9904, 0.25, 0], ["Bi", "4d", 0.242, 0.5036, 0.25], ["Bi", "4d", 0.4235, 0.1955, 0.25]]}}, "notes_on_the_results": {"notes": ["No lower state came from starting with parallel or opposed spins."], "on_the_method": {"known_error": "On compounds with a large volume per atom in our tests, it missed measured formation enthalpies by 0.06 eV per atom and volumes by 1.7% on average. Its competing phases and elements may have used any of our builds. Put on one zero, their energies agreed within 0.13 meV per atom in nine of ten, but about one magnetic run in fifty ended in another state."}}, "run_times": {"relaxation_and_ground_state": ["The learned potential PET-MAD, first guess at the structure, which DFT may not use (20 atoms): 16 s on 4 vCPUs (Intel Xeon).", "Our DFT code, r²SCAN+rVV10 single point (20 atoms, 18 k-points, spin-polarised): 47 s on 4 vCPUs (Intel Xeon).", "Our DFT code, r²SCAN+rVV10 single point, 9 runs (20 atoms): from 11 s (60 k-points, light settings) to 47 s (60 k-points, spin-polarised, light settings) on 16 vCPUs (Intel Xeon), summing to 4.0 min.", "Our DFT code, r²SCAN+rVV10 relaxation (20 atoms, 64 k-points, 7 steps): 31 s on 16 vCPUs (Intel Xeon).", "Our DFT code, r²SCAN+rVV10 single point with band energies (20 atoms, 72 k-points, bands at 99 k-points): 43 s on 16 vCPUs (Intel Xeon).", "Our DFT code, r²SCAN+rVV10 single point with density of states (20 atoms, 75 k-points, 600-point k-mesh for the density of states): 38 s on 16 vCPUs (Intel Xeon).", "Our DFT code, r²SCAN+rVV10+SOC single point with density of states (20 atoms, 75 k-points, 600-point k-mesh for the density of states): 3.2 min on 16 vCPUs (Intel Xeon).", "Together these used 2.5 vCPU-hours."]}}